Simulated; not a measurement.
{"material": "amorphous SiO₂/largely crystalline HfO₂ with an oxide layer of 75% Pm and 25% Lu", "family": "dipole layers between amorphous silica and largely crystalline hafnia", "design": {"dopant": "Pm", "codopant": "Lu", "share": 25}, "added_cations_1e14_per_cm2": {"Lu": 1.81, "Pm": 5.44}, "method": "Learned potentials made this structure. NEP89 quenched the two films, and PET-MAD relaxed them, and then, with every mass set to 25 u, melted the middle of the stack at 5000 K, held it at 3200 K for 4.5 ps, cooled it to 1400 K in 9 ps and then to 100 K, and relaxed it. r²SCAN in our DFT code at 500 eV (PAW, Γ point, dipole correction) then relaxed it for up to 12 steps, towards 0.12 eV/Å. Atoms tagged 0 stayed where the potentials put them, and those tagged 2 moved as one body. The undoped stacks' and crystalline oxides' values were calculated beforehand in our DFT code, with the same PAW files. A threshold shift is the vacuum step of a blank, which is the same stack with a layer of HfO₂, less this stack's. The learned potential is poor for open 4f shells, so it melted La in place of Pm, and only the DFT relaxation tells the two apart. There Pm is trivalent, with its 4f electrons held in the core, so their levels are left out of the gap.", "check_against_measurements": "This method missed its check: for six elements, differences between mean shifts were 0.32 V off, where 0.25 was allowed and predicting no change gives 0.44. That supports a large change's direction, and not its size. The other quantities are unchecked. No measured shift was compared for Lu. No measured shift was compared for Pm.", "limits": "There is no silicon channel, gate metal or fixed charge, and the layer was put at the interface by hand. The potentials have no explicit long-range electrostatics. PET-MAD's energies favour large dipoles more than r²SCAN's do, so it probably exaggerates differences between layers. The slab's free faces can set its gap. The melt's height is fixed by an assumed volume for each oxide, which the added thickness mostly repeats.", "note": "This is one small glass. Its step scatters from glass to glass by 0.6 to 1.2 V, depending on the layer, so only the mean of many is a prediction. A state's shares are as our DFT code divides it among the atoms, and another division would give other shares.", "caution": "Some of these results are doubtful; see the notes after them.", "zero_of_the_shifts": "The blank only adds HfO₂ to HfO₂, which should shift nothing, yet its vacuum step lies 0.26 ± 0.05 V from that of the stack with no layer, for an unknown cause. So the zero of these shifts is unsure by about that much, and those from the blank were mostly more negative than the measured ones.", "threshold_shift_of_all_cells_V": {"mean": -0.465, "standard_error": 0.071, "cells": 128, "mean_from_the_stack_with_no_layer": -0.201}, "r2SCAN": {"vacuum_step_hafnia_less_silica_eV": -1.299, "slab_gap_eV": 4.112, "highest_filled_state_shares": {"O": 0.86, "Si": 0.0, "Hf": 0.01, "Pm": 0.05, "Lu": 0.07}, "lowest_empty_state_shares": {"O": 0.46, "Si": 0.01, "Hf": 0.34, "Pm": 0.18, "Lu": 0.0}, "threshold_shift_V": -0.381, "largest_force_left_eV_per_angstrom": 1.018, "dopants": {"Lu": {"effective_coordination_number": 5.01, "oxygen_bond_angstrom": 2.185, "share_of_its_oxygens_on_Si": 0.22, "share_of_its_oxygens_on_Hf": 0.44}, "Pm": {"effective_coordination_number": 5.14, "oxygen_bond_angstrom": 2.362, "share_of_its_oxygens_on_Si": 0.42, "share_of_its_oxygens_on_Hf": 0.5}}, "Si_O_Si_bridges": 44, "oxygens_on_one_Si": 8, "O_O_bonds": 0}, "structure_from_the_learned_potentials": {"cell_angstrom": [10.5, 10.5, 30.0], "elements": "O O Si O O Si O Si Si O O O Si O O O O O O O O O O Si O O O O O Si Si O Si Si O O O O Si O O O O Si Si O Si Si Si O O Si Si O Si O O O Si O O O Si O Si O O Si O O O Si O O Hf O O O Hf O Hf O O O O O O Hf O O Hf O O O O O Hf O Hf O Hf O Hf O Hf Hf O Hf Hf Hf O Hf O O Hf O O Hf O Hf O Hf O O O O O O O O Hf Hf O Hf O O O O Hf O Hf O O O O O O O O O O O O O Pm O Pm Lu Pm Pm Pm Lu O Pm", "tags": "10111001000001111011110001100110010111100010001010000010110100100001101012122121121112211211112112221122221222212121212211221221111211122221121211111111111111111111", "positions_angstrom": [[6.781, 7.213, 11.528], [4.267, 9.809, 9.098], [1.933, 0.851, 12.313], [9.672, 2.227, 14.442], [0.282, 1.085, 12.311], [1.011, 0.326, 7.05], [6.202, 9.382, 7.177], [8.138, 9.199, 13.136], [4.406, 6.244, 7.519], [1.91, 1.123, 5.949], [3.037, 5.492, 7.91], [6.726, 3.792, 5.489], [10.164, 8.204, 6.938], [1.159, 6.431, 10.18], [8.587, 0.121, 13.731], [2.238, 9.84, 12.91], [8.831, 4.399, 11.349], [7.624, 4.59, 7.908], [2.403, 8.73, 10.578], [6.566, 8.88, 13.542], [2.727, 1.858, 13.262], [2.461, 0.784, 10.73], [8.337, 10.475, 8.168], [10.288, 6.881, 9.479], [7.386, 8.302, 9.216], [1.858, 3.97, 9.683], [8.211, 9.37, 11.514], [5.408, 3.419, 7.771], [9.9, 5.67, 8.473], [2.76, 8.507, 12.163], [5.748, 7.654, 12.739], [10.489, 1.35, 7.756], [3.357, 1.663, 6.476], [1.738, 5.081, 10.847], [8.288, 2.269, 6.836], [0.932, 4.963, 12.343], [3.151, 5.363, 11.664], [1.227, 2.474, 16.062], [7.887, 8.028, 10.682], [9.252, 4.658, 5.986], [2.946, 2.609, 7.756], [0.332, 9.541, 6.324], [4.368, 8.318, 12.251], [2.288, 4.052, 8.085], [7.985, 3.82, 6.517], [8.599, 2.178, 9.472], [8.115, 3.111, 10.735], [4.647, 9.438, 7.556], [2.736, 10.062, 9.671], [0.233, 6.815, 6.302], [1.908, 10.267, 8.274], [6.268, 4.406, 8.76], [8.918, 1.454, 8.074], [4.84, 5.424, 6.153], [0.022, 1.438, 15.693], [10.433, 8.205, 8.552], [2.056, 7.306, 13.025], [6.628, 3.689, 10.182], [7.622, 9.087, 7.831], [9.22, 7.116, 10.666], [4.16, 0.255, 6.703], [5.475, 5.844, 8.728], [9.361, 1.407, 13.043], [4.175, 7.852, 7.309], [10.364, 5.351, 6.941], [8.543, 8.26, 6.778], [1.026, 4.237, 7.084], [2.296, 5.668, 13.065], [2.704, 5.156, 14.513], [4.233, 2.712, 5.559], [8.244, 2.064, 12.046], [5.255, 3.833, 6.174], [5.981, 5.427, 18.503], [6.714, 0.743, 24.45], [6.819, 2.684, 20.445], [6.717, 4.243, 24.46], [1.462, 0.741, 24.451], [8.412, 2.233, 19.304], [2.758, 9.484, 24.082], [4.425, 8.161, 16.456], [6.853, 6.01, 20.267], [9.484, 2.491, 22.691], [5.789, 0.762, 20.823], [8.515, 6.102, 18.907], [5.732, 2.432, 18.757], [9.155, 7.743, 24.503], [6.762, 5.99, 22.499], [4.369, 4.181, 18.657], [5.499, 4.236, 20.783], [6.758, 9.493, 22.493], [1.691, 5.986, 20.375], [0.438, 9.522, 18.808], [5.737, 9.751, 18.681], [5.558, 7.679, 20.819], [6.763, 2.5, 22.497], [0.468, 2.601, 18.902], [9.556, 4.218, 19.264], [1.51, 5.987, 22.499], [2.76, 2.487, 24.084], [6.714, 7.744, 24.452], [6.713, 9.312, 20.391], [0.39, 0.757, 20.766], [8.01, 9.49, 24.077], [4.23, 9.486, 22.691], [0.096, 0.741, 22.977], [8.011, 2.489, 24.081], [0.336, 7.763, 20.814], [8.011, 5.99, 24.084], [2.759, 5.985, 24.086], [0.096, 7.74, 22.978], [3.904, 7.737, 24.509], [4.362, 0.751, 19.178], [3.908, 4.235, 24.511], [8.018, 7.757, 20.562], [5.344, 7.737, 22.981], [9.181, 8.103, 17.146], [4.233, 5.988, 22.698], [9.832, 0.827, 18.893], [1.462, 7.737, 24.454], [0.099, 4.24, 22.981], [2.888, 4.367, 20.2], [1.784, 9.529, 20.31], [9.155, 0.738, 24.502], [9.482, 9.491, 22.685], [3.27, 5.77, 17.828], [3.903, 0.732, 24.504], [1.513, 2.497, 22.497], [5.586, 1.02, 15.968], [0.404, 4.228, 20.899], [2.99, 0.73, 20.69], [3.022, 7.86, 17.75], [5.35, 4.24, 22.985], [0.513, 5.788, 18.786], [1.843, 2.537, 20.344], [3.184, 2.348, 18.689], [4.235, 2.49, 22.697], [1.509, 9.488, 22.495], [9.158, 4.238, 24.504], [5.344, 0.738, 22.979], [8.042, 4.336, 20.641], [9.49, 7.988, 19.179], [1.466, 4.24, 24.459], [0.572, 10.465, 15.337], [9.483, 5.99, 22.695], [5.634, 6.303, 13.539], [9.398, 1.189, 16.899], [7.303, 4.556, 15.308], [2.703, 7.673, 19.875], [9.996, 6.022, 15.249], [3.032, 9.838, 18.535], [1.555, 7.514, 16.542], [6.837, 7.2, 16.013], [9.063, 8.016, 13.71], [4.585, 3.67, 16.62], [7.178, 2.686, 16.606], [9.242, 4.088, 17.298], [5.04, 5.839, 15.688], [10.483, 8.381, 15.462], [8.6, 5.521, 13.326], [6.42, 9.308, 16.424], [1.141, 4.936, 16.478], [8.368, 6.016, 16.708], [8.435, 9.881, 19.36], [3.476, 1.905, 15.432]]}, "structure_after_r2SCAN": {"cell_angstrom": [10.5, 10.5, 30.0], "elements": "O O Si O O Si O Si Si O O O Si O O O O O O O O O O Si O O O O O Si Si O Si Si O O O O Si O O O O Si Si O Si Si Si O O Si Si O Si O O O Si O O O Si O Si O O Si O O O Si O O Hf O O O Hf O Hf O O O O O O Hf O O Hf O O O O O Hf O Hf O Hf O Hf O Hf Hf O Hf Hf Hf O Hf O O Hf O O Hf O Hf O Hf O O O O O O O O Hf Hf O Hf O O O O Hf O Hf O O O O O O O O O O O O O Pm O Pm Lu Pm Pm Pm Lu O Pm", "tags": "10111001000001111011110001100110010111100010001010000010110100100001101012122121121112211211112112221122221222212121212211221221111211122221121211111111111111111111", "positions_angstrom": [[6.752, 7.378, 11.547], [4.267, 9.809, 9.098], [1.9, 0.9, 12.287], [9.652, 2.544, 14.208], [0.266, 1.242, 12.181], [1.011, 0.326, 7.05], [6.202, 9.382, 7.177], [8.24, 9.344, 13.0], [4.406, 6.244, 7.519], [1.91, 1.123, 5.949], [3.037, 5.492, 7.91], [6.726, 3.792, 5.489], [10.164, 8.204, 6.938], [1.153, 6.436, 10.185], [8.624, 0.275, 13.659], [1.963, 9.828, 12.856], [9.057, 4.384, 11.222], [7.624, 4.59, 7.908], [2.353, 8.737, 10.514], [6.643, 9.108, 13.404], [2.788, 1.856, 13.192], [2.484, 0.781, 10.725], [8.337, 10.475, 8.168], [10.288, 6.881, 9.479], [7.386, 8.302, 9.216], [1.859, 3.962, 9.672], [8.309, 9.476, 11.381], [5.408, 3.419, 7.771], [9.9, 5.67, 8.473], [2.785, 8.646, 12.083], [5.652, 8.01, 12.586], [10.489, 1.35, 7.756], [3.357, 1.663, 6.476], [1.833, 5.108, 10.799], [8.288, 2.269, 6.836], [1.2, 5.02, 12.35], [3.331, 5.395, 11.437], [1.346, 2.953, 15.677], [7.907, 8.083, 10.672], [9.252, 4.658, 5.986], [2.946, 2.609, 7.756], [0.332, 9.541, 6.324], [4.415, 8.937, 12.059], [2.288, 4.052, 8.085], [7.985, 3.82, 6.517], [8.599, 2.178, 9.472], [8.184, 3.193, 10.676], [4.647, 9.438, 7.556], [2.738, 10.074, 9.656], [0.233, 6.815, 6.302], [1.908, 10.267, 8.274], [6.268, 4.406, 8.76], [8.918, 1.454, 8.074], [4.84, 5.424, 6.153], [0.16, 1.875, 15.415], [10.433, 8.205, 8.552], [2.337, 7.326, 12.93], [6.684, 3.765, 10.191], [7.622, 9.087, 7.831], [9.205, 7.099, 10.676], [4.16, 0.255, 6.703], [5.475, 5.844, 8.728], [9.358, 1.577, 12.915], [4.175, 7.852, 7.309], [10.364, 5.351, 6.941], [8.543, 8.26, 6.778], [1.026, 4.237, 7.084], [2.699, 5.722, 12.928], [3.098, 5.063, 14.331], [4.233, 2.712, 5.559], [8.167, 2.15, 11.979], [5.255, 3.833, 6.174], [6.451, 5.859, 17.978], [7.118, 1.127, 23.948], [7.221, 3.044, 19.979], [7.122, 4.627, 23.958], [1.867, 1.125, 23.948], [8.967, 2.552, 19.226], [3.163, 9.868, 23.579], [4.727, 8.498, 15.914], [7.278, 6.415, 19.789], [9.889, 2.875, 22.189], [6.176, 1.15, 20.241], [9.005, 6.499, 18.528], [6.276, 2.888, 18.209], [9.56, 8.127, 24.0], [7.167, 6.374, 21.996], [4.85, 4.581, 18.227], [5.881, 4.634, 20.252], [7.163, 9.877, 21.991], [2.068, 6.354, 19.896], [0.87, 9.917, 18.369], [6.183, 10.004, 18.152], [5.937, 8.06, 20.332], [7.168, 2.883, 21.994], [0.888, 2.973, 18.399], [9.918, 4.548, 18.858], [1.915, 6.371, 21.996], [3.165, 2.871, 23.582], [7.119, 8.128, 23.949], [7.087, 9.703, 19.906], [0.864, 1.139, 20.302], [8.415, 9.874, 23.574], [4.635, 9.87, 22.189], [0.501, 1.125, 22.474], [8.416, 2.873, 23.578], [0.72, 8.065, 20.322], [8.416, 6.374, 23.581], [3.164, 6.369, 23.584], [0.5, 8.124, 22.475], [4.309, 8.121, 24.006], [4.873, 1.137, 18.307], [4.313, 4.619, 24.008], [8.392, 8.156, 20.119], [5.75, 8.121, 22.478], [9.653, 8.455, 16.74], [4.638, 6.371, 22.195], [10.236, 1.187, 18.507], [1.867, 8.121, 23.951], [0.504, 4.624, 22.479], [3.306, 4.751, 19.688], [2.283, 9.978, 19.786], [9.56, 1.121, 23.999], [9.887, 9.875, 22.183], [3.76, 6.118, 17.272], [4.308, 1.116, 24.002], [1.918, 2.881, 21.995], [5.303, 1.24, 16.213], [0.815, 4.605, 20.425], [3.438, 1.187, 19.985], [3.379, 8.218, 17.258], [5.754, 4.623, 22.482], [0.961, 5.999, 18.277], [2.29, 2.916, 19.805], [3.614, 2.832, 18.005], [4.64, 2.874, 22.195], [1.914, 9.872, 21.992], [9.563, 4.622, 24.002], [5.749, 1.121, 22.476], [8.408, 4.741, 20.197], [9.882, 8.423, 18.766], [1.871, 4.624, 23.956], [0.687, 10.908, 15.053], [9.888, 6.374, 22.192], [4.991, 6.759, 13.302], [9.536, 1.652, 16.604], [7.685, 5.067, 14.749], [3.077, 8.032, 19.364], [10.427, 6.289, 14.936], [3.451, 10.176, 17.98], [1.91, 7.808, 16.096], [7.207, 7.632, 15.694], [9.229, 8.2, 13.507], [5.235, 4.05, 16.13], [7.502, 3.222, 16.096], [9.217, 4.364, 16.983], [5.479, 6.238, 15.441], [10.888, 8.756, 15.03], [9.191, 5.758, 13.07], [6.558, 9.699, 15.945], [1.558, 5.362, 16.156], [8.738, 6.451, 16.357], [8.849, 10.271, 18.966], [3.602, 2.565, 15.228]]}, "notes_on_the_results": {"known_limit": "Where our DFT code holds a lanthanide's 4f shell in the core, it uses pslibrary's PAW files with an added f projector. That projector was set by agreement with VASP, so a repeat in VASP isn't wholly independent. "}, "run_times": ["melt and quench of 2 cells with the learned potential PET-MAD, 64 runs (164 atoms): 3,929 to 6,379 s each on 4 vCPUs (AMD EPYC).", "r²SCAN relaxation in our DFT code, 128 runs (164 atoms): 197 to 1,053 s each on 16 vCPUs (AMD EPYC, Intel Xeon).", "HSE06 single point in our DFT code, 4 runs (164 atoms): 778 to 956 s each on 16 vCPUs (AMD EPYC, Intel Xeon)."]}